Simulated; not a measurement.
{"series": "Splitting the dimer of ZnEtZ, in the gas", "what_changes": "the ligand Z", "about": "These values are gathered from the members' own records, and the series may have further members that aren't given here. A pair of members is compared in the methods that have both. The methods disagree on it if two put it in opposite orders, each by more than any stated margin, and it's otherwise too close to tell if one is within that margin. Signs are counted likewise. A percentage is null where the mean size is within the margin. Agreement between methods doesn't show that they're right.", "quantities": [{"quantity": "the reaction's enthalpy at 298 K, in kJ/mol", "methods_and_checks": ["Single points, in Gaussian bases, on PBE0-D3(BJ) structures, with shared vibrational and spin–orbit terms. CCSD(T) is in a triple-zeta basis, with MP2's correction to quadruple zeta. A member may never have been made. The check that follows covers only the members that are marked as within it. On 20 measured enthalpies of splitting dimers (halides of Li, Na, K, Al, Ga, In, Sn and Fe, and Al2Me6), ωB97M-V is off by a mean of 5 kJ/mol (3.1%), and passes the marks that were set beforehand."], "members": [{"member": "ZnHEt (Z = H)", "note": "The dimer is bridged by 2 H.", "ωB97M-V": 38.2, "PBE0-D3(BJ)": 46.2, "r²SCAN-D4": 51.1, "ωB97M(2)": 45.4, "CCSD(T)": 48.7}, {"member": "ZnMeEt (Z = Me)", "note": "The lowest dimer found is a loose pair, with no bonded bridge.", "ωB97M-V": 19.2, "PBE0-D3(BJ)": 19.1, "r²SCAN-D4": 23.8, "ωB97M(2)": 20.8, "CCSD(T)": 25.4}, {"member": "ZnEt2 (Z = Et)", "note": "The lowest dimer found is a loose pair, with no bonded bridge.", "ωB97M-V": 24.1, "PBE0-D3(BJ)": 23.9, "r²SCAN-D4": 29.1, "ωB97M(2)": 25.6, "CCSD(T)": 30.6}, {"member": "ZnEtCl (Z = Cl)", "note": "The dimer is bridged by 2 Cl.", "ωB97M-V": 69.0, "PBE0-D3(BJ)": 69.7, "r²SCAN-D4": 72.0, "ωB97M(2)": 66.7, "CCSD(T)": 71.0}], "agreement": {"margin": 4.0, "all methods": {"on_each_member's_sign": {"agree": 4, "disagree": 0}, "on_each_pair's_order": {"agree": 6, "disagree": 0}}, "PBE0-D3(BJ) against ωB97M-V": {"on_each_member's_sign": {"agree": 4, "disagree": 0}, "on_each_pair's_order": {"agree": 6, "disagree": 0}, "mean_difference": 2.1, "mean_absolute_difference_as_percent_of_the_mean_size": 6.0, "mean_absolute_difference_in_changes_between_members_as_percent_of_their_mean_size": 15.5}, "r²SCAN-D4 against ωB97M-V": {"on_each_member's_sign": {"agree": 4, "disagree": 0}, "on_each_pair's_order": {"agree": 6, "disagree": 0}, "mean_difference": 6.38, "mean_absolute_difference_as_percent_of_the_mean_size": 16.9, "mean_absolute_difference_in_changes_between_members_as_percent_of_their_mean_size": 18.4}, "ωB97M(2) against ωB97M-V": {"on_each_member's_sign": {"agree": 4, "disagree": 0}, "on_each_pair's_order": {"agree": 6, "disagree": 0}, "mean_difference": 2.0, "mean_absolute_difference_as_percent_of_the_mean_size": 8.4, "mean_absolute_difference_in_changes_between_members_as_percent_of_their_mean_size": 17.5}, "CCSD(T) against ωB97M-V": {"on_each_member's_sign": {"agree": 4, "disagree": 0}, "on_each_pair's_order": {"agree": 6, "disagree": 0}, "mean_difference": 6.3, "mean_absolute_difference_as_percent_of_the_mean_size": 16.7, "mean_absolute_difference_in_changes_between_members_as_percent_of_their_mean_size": 15.8}}}]}